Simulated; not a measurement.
{"material": "amorphous SiO₂/largely crystalline HfO₂ with an oxide layer of 75% Sr and 25% Ge", "family": "dipole layers between amorphous silica and largely crystalline hafnia", "design": {"dopant": "Ge", "codopant": "Sr", "share": 75}, "added_cations_1e14_per_cm2": {"Ge": 1.81, "Sr": 5.44}, "method": "Learned potentials made this structure. NEP89 quenched the two films, and PET-MAD relaxed them, and then, with every mass set to 25 u, melted the middle of the stack at 5000 K, held it at 3200 K for 4.5 ps, cooled it to 1400 K in 9 ps and then to 100 K, and relaxed it. r²SCAN at 500 eV (PAW, Γ point, dipole correction) then relaxed it for up to 12 steps, towards 0.12 eV/Å. Atoms tagged 0 stayed where the potentials put them, and those tagged 2 moved as one body. The undoped stacks' and crystalline oxides' values were calculated beforehand in the DFT code, with the same PAW files. A threshold shift is the vacuum step of a blank, which is the same stack with a layer of HfO₂, less this stack's.", "check_against_measurements": "This method missed its check: for six elements, differences between mean shifts were 0.32 V off, where 0.25 was allowed and predicting no change gives 0.44. That supports a large change's direction, and not its size. The other quantities are unchecked. No measured shift was compared for Ge. Measured with Sr alone, in other stacks: the most negative of five caps of unknown dose (Kirsch et al., Applied Physics Letters, 2008), whose shifts were 0.25 to 0.6 V in size (Sivasubramani et al., VLSI Symposium 2007).", "limits": "There is no silicon channel, gate metal or fixed charge, and the layer was put at the interface by hand. The potentials have no explicit long-range electrostatics. PET-MAD's energies favour large dipoles more than r²SCAN's do, so it probably exaggerates differences between layers. The slab's free faces can set its gap. The melt's height is fixed by an assumed volume for each oxide, which the added thickness mostly repeats.", "note": "This is one small glass. Its step scatters from glass to glass by 0.6 to 1.2 V, depending on the layer, so only the mean of many is a prediction. A state's shares are as the DFT code divides it among the atoms, and another division would give other shares.", "zero_of_the_shifts": "The blank only adds HfO₂ to HfO₂, which should shift nothing, yet its vacuum step lies 0.26 ± 0.05 V from that of the stack with no layer, for an unknown cause. So the zero of these shifts is unsure by about that much, and those from the blank were mostly more negative than the measured ones.", "threshold_shift_of_all_cells_V": {"mean": -0.923, "standard_error": 0.083, "cells": 128, "mean_from_the_stack_with_no_layer": -0.659}, "r2SCAN": {"vacuum_step_hafnia_less_silica_eV": -1.381, "slab_gap_eV": 3.291, "highest_filled_state_shares": {"O": 0.94, "Si": 0.05, "Hf": 0.0, "Sr": 0.01, "Ge": 0.0}, "lowest_empty_state_shares": {"O": 0.55, "Si": 0.0, "Hf": 0.21, "Sr": 0.03, "Ge": 0.21}, "threshold_shift_V": -0.296, "largest_force_left_eV_per_angstrom": 0.261, "dopants": {"Ge": {"effective_coordination_number": 4.73, "oxygen_bond_angstrom": 1.85, "share_of_its_oxygens_on_Si": 0.0, "share_of_its_oxygens_on_Hf": 0.89}, "Sr": {"effective_coordination_number": 5.09, "oxygen_bond_angstrom": 2.521, "share_of_its_oxygens_on_Si": 0.43, "share_of_its_oxygens_on_Hf": 0.61}}, "Si_O_Si_bridges": 45, "oxygens_on_one_Si": 6, "O_O_bonds": 0}, "structure_from_the_learned_potentials": {"cell_angstrom": [10.5, 10.5, 29.0], "elements": "O O O O Si O O Si Si Si O O Si O O O O Si Si O O O O O Si Si O Si O O O O O Si Si Si O Si Si Si Si O O O O O O Si O O O O O O O O O O Si Si Si O O Si O O Si O O O Si O O O Hf O O Hf O O O Hf O O Hf O Hf Hf O O O O Hf Hf Hf O O O Hf Hf O O O O O O O Hf Hf Hf Hf O O Hf Hf O O O O Hf O O Hf Hf O Hf O Hf O O O Hf O O O O O O Hf O O O O O O O O O O Sr Ge Sr O O Sr O Ge O Sr O Sr Sr", "tags": "010010111110011101101110100110101000000001110010011010100001000001101110212112121222212221121112211222222211111112221111121121121212121222221211111111111111111111", "positions_angstrom": [[6.782, 2.084, 7.54], [8.644, 8.537, 10.906], [2.41, 1.189, 8.338], [6.141, 0.869, 5.301], [2.022, 5.295, 12.158], [6.708, 7.78, 6.569], [5.745, 7.831, 11.732], [10.461, 0.786, 11.488], [10.397, 5.032, 9.894], [6.229, 8.996, 12.797], [3.112, 4.043, 12.556], [4.824, 8.987, 5.422], [7.979, 6.825, 6.987], [5.151, 2.413, 12.149], [4.792, 6.222, 9.757], [1.268, 4.809, 10.766], [10.348, 5.186, 8.222], [2.616, 0.355, 9.769], [8.569, 7.255, 9.913], [9.706, 1.882, 7.943], [1.418, 0.804, 10.848], [7.811, 8.788, 13.299], [9.934, 6.515, 10.314], [5.014, 4.557, 7.738], [6.273, 1.433, 11.465], [10.426, 5.354, 6.607], [1.465, 5.712, 6.155], [8.945, 3.202, 11.988], [2.131, 9.308, 9.376], [2.702, 5.34, 8.433], [9.349, 3.947, 10.566], [10.083, 3.88, 6.051], [10.227, 2.146, 12.331], [9.359, 0.531, 8.777], [7.016, 2.098, 5.928], [4.957, 0.007, 6.029], [5.346, 5.989, 5.479], [6.513, 0.741, 8.398], [1.21, 9.049, 8.061], [5.143, 7.518, 6.089], [9.977, 2.309, 6.397], [7.318, 6.314, 10.361], [10.209, 9.969, 12.407], [1.135, 5.303, 13.52], [9.336, 6.486, 6.112], [7.905, 10.429, 8.416], [3.85, 0.168, 10.699], [2.366, 6.455, 7.306], [0.948, 1.643, 6.062], [6.257, 10.499, 12.206], [6.165, 1.252, 9.875], [7.331, 5.355, 7.176], [10.259, 8.686, 15.633], [8.602, 1.874, 5.588], [4.114, 3.722, 10.137], [1.222, 7.476, 7.851], [6.362, 3.542, 5.528], [3.753, 7.246, 6.952], [2.174, 0.802, 6.742], [5.826, 6.392, 10.981], [5.979, 4.816, 6.457], [10.334, 9.829, 8.336], [5.356, 10.391, 7.626], [4.13, 4.898, 9.054], [1.809, 9.721, 6.714], [5.511, 5.104, 11.994], [4.487, 3.805, 11.72], [3.577, 0.885, 5.921], [9.358, 0.834, 10.332], [8.89, 3.991, 13.368], [9.232, 8.628, 12.447], [8.545, 7.534, 8.307], [7.667, 5.721, 21.873], [7.629, 2.032, 18.022], [2.415, 6.84, 22.169], [2.502, 7.119, 20.005], [7.616, 4.743, 17.869], [9.417, 1.589, 22.171], [9.358, 7.117, 20.018], [7.665, 8.247, 21.681], [5.966, 6.024, 16.037], [4.165, 4.257, 23.269], [4.157, 3.0, 21.686], [5.916, 8.213, 23.632], [2.415, 1.592, 22.171], [7.713, 7.341, 17.914], [5.917, 6.839, 22.164], [4.165, 9.506, 23.267], [2.418, 5.406, 23.699], [9.682, 5.795, 16.07], [0.804, 1.612, 18.279], [0.662, 8.247, 21.683], [7.659, 8.525, 19.567], [0.692, 6.953, 14.864], [4.145, 3.284, 19.461], [5.919, 5.405, 23.693], [0.664, 2.998, 21.688], [5.852, 1.948, 19.939], [5.865, 0.598, 18.213], [5.916, 1.589, 22.169], [9.416, 2.962, 23.641], [2.413, 8.214, 23.639], [5.916, 0.153, 23.696], [2.417, 0.155, 23.697], [4.165, 0.474, 21.877], [7.665, 2.997, 21.685], [4.225, 4.697, 17.911], [9.307, 6.019, 18.03], [7.606, 3.368, 19.5], [0.692, 3.075, 19.649], [4.173, 8.533, 19.571], [4.165, 7.3, 17.936], [9.7, 9.632, 19.406], [0.665, 9.502, 23.268], [7.666, 9.502, 23.266], [9.416, 0.152, 23.698], [2.18, 4.355, 19.277], [5.916, 9.643, 19.779], [5.947, 7.143, 19.922], [9.265, 0.783, 18.27], [0.682, 6.943, 18.136], [7.666, 0.472, 21.879], [2.592, 5.976, 18.009], [5.882, 5.919, 18.055], [9.415, 8.21, 23.635], [0.708, 8.321, 19.618], [5.902, 4.438, 19.69], [7.667, 4.255, 23.266], [5.912, 0.266, 16.301], [9.415, 5.404, 23.695], [1.705, 9.999, 17.191], [0.666, 4.254, 23.272], [2.492, 1.846, 20.091], [5.915, 2.965, 23.637], [2.231, 9.702, 19.731], [0.666, 0.471, 21.878], [0.668, 5.719, 21.879], [2.414, 2.964, 23.643], [9.418, 6.838, 22.166], [4.157, 8.249, 21.683], [9.344, 1.925, 20.044], [4.165, 5.723, 21.878], [7.67, 9.992, 18.112], [1.522, 0.694, 14.704], [2.263, 8.112, 14.5], [10.108, 7.499, 13.127], [4.053, 10.026, 18.173], [5.27, 8.791, 14.058], [2.116, 5.861, 16.099], [3.751, 10.072, 15.578], [2.49, 0.603, 18.535], [7.657, 4.514, 15.356], [9.632, 0.707, 16.281], [9.681, 4.342, 19.18], [2.54, 8.911, 12.116], [3.824, 1.894, 18.002], [0.566, 10.246, 15.815], [7.634, 2.272, 11.778], [0.674, 3.059, 14.412], [2.914, 6.6, 12.026], [4.088, 6.47, 14.516], [7.585, 9.019, 15.856]]}, "structure_after_r2SCAN": {"cell_angstrom": [10.5, 10.5, 29.0], "elements": "O O O O Si O O Si Si Si O O Si O O O O Si Si O O O O O Si Si O Si O O O O O Si Si Si O Si Si Si Si O O O O O O Si O O O O O O O O O O Si Si Si O O Si O O Si O O O Si O O O Hf O O Hf O O O Hf O O Hf O Hf Hf O O O O Hf Hf Hf O O O Hf Hf O O O O O O O Hf Hf Hf Hf O O Hf Hf O O O O Hf O O Hf Hf O Hf O Hf O O O Hf O O O O O O Hf O O O O O O O O O O Sr Ge Sr O O Sr O Ge O Sr O Sr Sr", "tags": "010010111110011101101110100110101000000001110010011010100001000001101110212112121222212221121112211222222211111112221111121121121212121222221211111111111111111111", "positions_angstrom": [[6.782, 2.084, 7.54], [8.725, 8.692, 10.755], [2.41, 1.189, 8.338], [6.141, 0.869, 5.301], [2.02, 5.341, 12.099], [6.708, 7.78, 6.569], [5.66, 7.85, 11.727], [10.432, 0.969, 11.468], [10.383, 5.073, 9.876], [6.261, 9.035, 12.697], [3.092, 4.088, 12.545], [4.824, 8.987, 5.422], [7.979, 6.825, 6.987], [5.138, 2.426, 12.136], [4.835, 6.224, 9.711], [1.246, 4.806, 10.741], [10.348, 5.186, 8.222], [2.606, 0.388, 9.772], [8.596, 7.316, 9.906], [9.706, 1.882, 7.943], [1.386, 0.824, 10.83], [7.838, 8.7, 13.15], [9.96, 6.57, 10.289], [5.014, 4.557, 7.738], [6.303, 1.501, 11.437], [10.426, 5.354, 6.607], [1.465, 5.712, 6.155], [8.916, 3.35, 11.946], [2.13, 9.331, 9.365], [2.702, 5.34, 8.433], [9.271, 4.043, 10.496], [10.083, 3.88, 6.051], [10.251, 2.361, 12.26], [9.359, 0.531, 8.777], [7.016, 2.098, 5.928], [4.957, 0.007, 6.029], [5.346, 5.989, 5.479], [6.513, 0.741, 8.398], [1.21, 9.049, 8.061], [5.143, 7.518, 6.089], [9.977, 2.309, 6.397], [7.346, 6.418, 10.432], [10.021, 10.255, 12.463], [1.125, 5.483, 13.438], [9.336, 6.486, 6.112], [7.905, 10.429, 8.416], [3.83, 0.185, 10.71], [2.366, 6.455, 7.306], [0.948, 1.643, 6.062], [6.4, 10.541, 12.12], [6.15, 1.305, 9.853], [7.331, 5.355, 7.176], [10.159, 9.118, 15.234], [8.602, 1.874, 5.588], [4.096, 3.731, 10.139], [1.222, 7.476, 7.851], [6.362, 3.542, 5.528], [3.753, 7.246, 6.952], [2.174, 0.802, 6.742], [5.821, 6.416, 10.966], [5.979, 4.816, 6.457], [10.334, 9.829, 8.336], [5.356, 10.391, 7.626], [4.13, 4.898, 9.054], [1.809, 9.721, 6.714], [5.507, 5.119, 11.963], [4.467, 3.824, 11.722], [3.577, 0.885, 5.921], [9.345, 0.953, 10.3], [8.864, 4.184, 13.291], [9.256, 8.802, 12.305], [8.545, 7.534, 8.307], [7.675, 6.688, 21.357], [7.708, 2.993, 17.402], [2.423, 7.807, 21.653], [2.486, 8.078, 19.493], [7.647, 5.677, 17.589], [9.425, 2.556, 21.654], [9.355, 8.081, 19.493], [7.672, 9.214, 21.164], [6.016, 6.523, 15.673], [4.173, 5.223, 22.753], [4.165, 3.967, 21.17], [5.923, 9.18, 23.116], [2.422, 2.558, 21.655], [7.68, 8.264, 17.411], [5.925, 7.806, 21.648], [4.172, 10.472, 22.751], [2.426, 6.373, 23.183], [9.659, 6.353, 15.753], [0.897, 2.544, 17.655], [0.67, 9.214, 21.167], [7.645, 9.469, 19.054], [0.68, 7.28, 14.623], [4.178, 4.206, 19.013], [5.926, 6.372, 23.177], [0.671, 3.964, 21.172], [5.938, 2.86, 19.411], [5.769, 1.511, 17.641], [5.924, 2.556, 21.653], [9.424, 3.928, 23.125], [2.421, 9.18, 23.123], [5.923, 1.12, 23.18], [2.424, 1.122, 23.181], [4.173, 1.441, 21.361], [7.673, 3.964, 21.169], [4.222, 5.586, 17.511], [9.301, 6.928, 17.634], [7.612, 4.226, 19.027], [0.704, 3.99, 19.134], [4.144, 9.438, 19.055], [4.154, 8.181, 17.406], [9.606, 10.575, 19.015], [0.673, 10.469, 22.752], [7.674, 10.468, 22.75], [9.424, 1.119, 23.181], [2.23, 5.262, 18.956], [5.833, 10.577, 19.16], [5.928, 8.094, 19.451], [9.262, 1.643, 17.758], [0.693, 7.796, 17.654], [7.674, 1.439, 21.363], [2.578, 6.823, 17.664], [5.891, 6.781, 17.638], [9.422, 9.177, 23.119], [0.726, 9.338, 19.017], [5.905, 5.345, 19.275], [7.675, 5.222, 22.75], [5.84, 1.05, 15.778], [9.422, 6.371, 23.179], [1.244, 10.503, 17.201], [0.674, 5.22, 22.756], [2.477, 2.765, 19.587], [5.922, 3.931, 23.121], [2.315, 10.668, 19.423], [0.674, 1.437, 21.362], [0.675, 6.686, 21.363], [2.422, 3.931, 23.126], [9.425, 7.805, 21.65], [4.165, 9.216, 21.167], [9.376, 2.831, 19.5], [4.172, 6.69, 21.362], [7.65, 10.949, 17.62], [1.649, 0.996, 14.582], [2.285, 8.448, 14.294], [10.35, 7.743, 12.762], [3.888, 10.912, 17.581], [5.376, 9.01, 14.012], [2.052, 6.282, 15.869], [3.774, 10.392, 15.176], [2.476, 1.507, 18.146], [7.682, 4.912, 15.226], [9.647, 1.291, 15.774], [9.754, 5.281, 18.76], [2.362, 8.884, 11.921], [3.905, 2.783, 17.585], [0.506, 10.614, 15.541], [7.632, 2.376, 11.765], [0.629, 3.272, 14.421], [2.945, 6.613, 11.888], [4.078, 6.735, 14.319], [7.605, 9.882, 15.41]]}, "run_times": ["melt and quench of 2 cells with the learned potential PET-MAD, 64 runs (162 atoms): 2,434 to 6,188 s each on 4 vCPUs (AMD EPYC, Intel Xeon).", "r²SCAN relaxation, 128 runs (162 atoms): 106 to 1,242 s each on 16 vCPUs (AMD EPYC, Intel Xeon).", "HSE06 single point, 4 runs (162 atoms): 413 to 866 s each on 16 vCPUs (AMD EPYC, Intel Xeon)."]}